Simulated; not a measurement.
{"formula": "Zr2TiPdN", "space_group": "P4/mmm", "property": "optical response and colour of a metal", "method": {"name": "r²SCAN", "program": "dft", "known_error": "In our tests on 21 metals, its reflectance near 633 nm missed the measured one by 4 percentage points in the median, but by 19 to 28 in copper, TiN and AuAl₂, and in an earlier test by 38 in VN."}, "notes": ["The spectrum is that of independent particles, without local fields or spin–orbit coupling. The free electrons' damping isn't calculated, but taken as 0.1 eV. The transitions between bands are smeared by 0.1 eV, and their lifetimes, which would smooth peaks and dips, are left out.", "A reflectance is a flat surface's at normal incidence, and the colour is that of its mirror reflection in daylight. They and ε are means over polarisations. The film is free-standing and has that mean ε, and the sunlight is AM1.5G. The sphere is far smaller than the wavelength, and a value for a range is a mean over photon energy. The dip is the lowest clear local minimum from 390 to 750 nm, and its place is only rough.", "These are the figures of the magnetic order that is given, and can change much with that order. The plasma energy and colour can be far off if the moments are false.", "The lowest plasmon is taken as the first energy at which ε₁ rises through zero with an ε₂ under 2, or under 5 if that zero is sharp. The strongest peak of energy loss can lie far higher. Over 8 eV ε₁ often grazes zero, so the plasmon can be many eV wide, and another zero could have counted. Its energy hasn't been tested against measurement.", "The remaining notes are on the crystal's structure and ground state.", "r²SCAN can give a metal moments that are too large, or that the real one lacks, and can choose the wrong order."], "values": {"unscreened_plasma_energy_of_free_electrons_eV": 4.0, "least_unscreened_plasma_energy_over_polarisations_eV": 3.95, "polarisation_of_plasmon_and_onset": "none, as they are those of the mean ε", "lowest_plasmon_eV": 13.36, "interband_onset_eV": null, "reflectance_percent": {"450 nm": 50, "550 nm": 48, "633 nm": 50, "650 nm": 51}, "permittivity_at_633_nm": {"ε1": 1.0, "ε2": 17}, "dip_in_reflectance": {"wavelength_nm": 530, "reflectance_percent": 47}, "interband_ε2": {"0.5 eV": 33, "0.75 eV": 25, "1 eV": 23, "1.25 eV": 28, "1.5 eV": 22, "2 eV": 17, "3 eV": 10, "5 eV": 8.3}, "colour_CIELAB": {"L*": 75, "a*": 2, "b*": -1, "C*": 2}, "sunlight_absorbed_by_an_opaque_piece_percent": 46, "daylight_through_a_10_nm_film_percent": 27, "width_of_hyperbolic_range_eV": 0.0, "absorption_of_a_small_sphere_in_water_um2_per_um3": {"400 to 700 nm": 17, "700 to 1350 nm": 5.9}, "mean_interband_ε2_from_800_to_2500_nm": 26}, "structure": {"cell": {"a": 4.471, "c": 4.039}, "sites": [["Zr", "2e", 0, 0.5, 0.5], ["Ti", "1a", 0, 0, 0], ["Pd", "1c", 0.5, 0.5, 0], ["N", "1b", 0, 0, 0.5]], "relaxed_in": "r²SCAN", "starting_structure": "a calculated one from the Alexandria database"}, "ground_state": {"method": "r²SCAN", "program": "dft", "energy_above_hull_meV_per_atom": 93, "magnetic_order": "ferromagnetic"}, "notes_on_the_results": {"notes": ["The free electrons' plasma energy is 4.00 eV (3.9 across c and 4.1 along c). The mean ε₁ first rises through zero at 0.92 eV, but with an ε₂ of 25 that is too damped to count as a plasmon. The lowest zero that is sharp, or has little loss, is the plasmon at 13.36 eV.", "The mean ε₂ of the transitions between bands is already over 1 at 0.3 eV, the lowest energy that is looked at, so no onset is given. A clear window, in which it stays under 1 just above the plasmon, is looked for only where the plasmon lies under 5 eV.", "At 633 nm, depending on the polarisation, it reflects 52% across c and 45% along c, a contrast of 8 points by the unrounded values.", "The absorption of a small sphere of it in water has no strong, clear peak between 0.5 and 5 eV, but rises to 53 μm² per μm³ by 5 eV. The sphere's plasmon needs ε₁ near −3.5 and a small ε₂.", "From 1.49 eV to 1.88 eV, ε₁ is negative for one polarisation and positive for another, and that is the widest of several such stretches. But to count as hyperbolic it has to be larger in size than ε₂ in both, and no such range is 0.05 eV wide. Within that stretch it comes nearest at 1.72 eV, where ε is 2.1 + 20i across c and −1.7 + 19i along c."]}, "run_times": {"this_property": ["r²SCAN single point with independent-particle optics (5 atoms, 1,024 k-points, 76 bands, k·p interpolation between the k-points, spin-polarised): 93 s on 4 vCPUs (AMD EPYC)."]}}